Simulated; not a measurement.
{"formula": "CaSnO3", "space_group": "R-3", "property": "point defect", "of": {"defect": "Li on Ca's site"}, "method": {"name": "DD-RSH-CAM supercell at one k-point, with the atoms held where r²SCAN left them after a search in PBEsol, and corrected for its size", "program": "VASP 6.6.1, with our DFT code for the band gap and the permittivities, and pydefect 0.10.1 for the correction", "known_error": "Four deep acceptors' levels were 0.4 to 1.2 eV deeper than measured."}, "notes": ["VASP then ran DD-RSH-CAM on four of the defect's structures and on the perfect cell, with the atoms held. Those are the states that were stable in r²SCAN or might become so, and the hybrid hasn't tested any other charge. The valence-band top is the perfect cell's highest level, moved by r²SCAN's step from its k-point to the true top, and the gap of 6.3 eV is DD-RSH-CAM's by our DFT code. These values leave out spin–orbit coupling, which hardly changes the ground state's gap. DD-RSH-CAM's share of exact exchange falls from 100% at short range to 28% at long range, which is the inverse of the crystal's electronic permittivity, and is half way between at 0.3 Å.", "This Li has no valence electron left to give once the defect's charge is −1, so at +1 the further holes are on the host's atoms, some of which may have formed a new bond. Only the nearest neighbours are listed, so longer bonds may be left out.", "The remaining notes are on the crystal's structure and ground state.", "A real form can lie above another if it is made at high pressure or temperature. DFT can also misrank two forms, as r²SCAN puts rutile above anatase, and hcp Co above bcc.", "The gap in r²SCAN is typically 20 to 30% too narrow, by our tests."], "caution": "Some of these results are doubtful; see the notes after them.", "values": {"host_band_gap_eV": 6.32, "stable_charges": [1, 0, -1], "transition_levels": [{"charges": "+1/0", "above_valence_band_eV": 1.51, "below_conduction_band_eV": 4.81}, {"charges": "0/-1", "above_valence_band_eV": 2.21, "below_conduction_band_eV": 4.11}]}, "structure": {"cell": {"a": 5.502, "c": 15.3}, "sites": [["Ca", "6c", 0, 0, 0.1376], ["Sn", "6c", 0, 0, 0.3456], ["O", "18f", 0.0195, 0.3885, 0.924]], "relaxed_in": "r²SCAN", "starting_structure": "a measured one from the Crystallography Open Database"}, "ground_state": {"method": "r²SCAN", "program": "our DFT code", "energy_above_hull_meV_per_atom": 13, "magnetic_order": "none"}, "notes_on_the_results": {"notes": ["Charges from +3 to −1 were calculated, in a supercell of 60 atoms whose images lie 9.8 Å apart. There, at one mean-value k-point, away from Γ, VASP relaxed 13 defect structures with PBEsol, and then, with r²SCAN, the best at each charge that the defect held. A relaxation stops, often at its first step in the second functional, once it is predicted to gain under 4 meV more in the first or 8 meV in the second, and that gain is counted. One that runs out of steps may have up to 50 meV left. The size correction (after Kumagai and Oba) uses a static permittivity of 10.1.", "As the Fermi level rises through the gap, the defect's charge goes from +1 to 0, then −1. (+1/0) lies 1.51 eV above the valence-band top and 4.81 eV below the conduction-band bottom. (0/−1) lies 2.21 eV above the valence-band top and 4.11 eV below the conduction-band bottom.", "Counting from the valence-band top, the study from r²SCAN's energies, in HSE06's gap of 4.8 eV, has (+1/0) unsettled at 0.09 eV; (0/−1) at 1.28 eV. That puts (0/−1) 3.51 eV below HSE06's conduction-band bottom. That study's energy at a charge of 0 isn't plain r²SCAN's, whose self-interaction tends to spread a carrier. The trapped hole's energy is taken from its orbital, as calculated in the same structure without that carrier.", "At a charge of −1, it has 3 O at 2.04 Å, where Ca had 6 O at 2.29 to 2.46 Å (of which 3 O are now 2.96 Å away), and lies 0.6 Å off the site. At a charge of 0, with one unpaired electron and 85% of the atoms' spin on one O, it has 3 O at 2.02 Å, where Ca had 6 O at 2.29 to 2.46 Å (of which 3 O are now 3.01 to 3.14 Å away), and lies 0.7 Å off the site. At a charge of +1, it has 5 O at 2.02 to 2.59 Å, where Ca had 6 O at 2.29 to 2.46 Å (of which 1 O is now 2.82 Å away), and lies 0.3 Å off the site, and one O atom has moved 1.1 Å off its site.", "At a charge of +1, DD-RSH-CAM leaves a force of 1.6 eV/Å, net of any in the perfect cell, on an atom, so that state might gain up to some tenths of an eV by relaxing. With self-interaction taken out, the study in r²SCAN traps a hole 1.28 eV from the valence-band top, at a charge of 0. Methods can differ by half an eV or more on such a carrier, even on one structure.", "In the study in r²SCAN, the last hole at a charge of +1 is bound hardly more deeply, if at all, than one that traps itself in the perfect crystal, which gains 0.66 eV with its self-interaction avoided. So it may belong or pass to the host, and that charge may not be stable. In our tests on nine oxides of Zn, Cd or main-group metals, DD-RSH-CAM's gap was always wider than the measured one, by 0.7 eV on average. So this gap may be too wide, and levels may lie nearer one edge or both than is given.", "The remaining notes are on the crystal's structure and ground state.", "The crystal lies 13 meV per atom above another structure of this formula, a measured one (COD 9015404) in space group Pnma."]}, "run_times": {"this_property": ["Our DFT code, r²SCAN DFPT permittivity and Born charges with their ground state (10 atoms, 4×4×4 k-mesh, further k-points of its own for the field's response): 8 s on 16 vCPUs (AMD EPYC).", "Our DFT code, RPA@r²SCAN dielectric matrix at one q-point with its ground state (10 atoms, 4 k-points, 1,200 empty bands, 150 eV screening cutoff): 9 s on 16 vCPUs (AMD EPYC).", "Our DFT code, DD-RSH-CAM single point (10 atoms, 50 k-points): 20 s on 16 vCPUs (AMD EPYC).", "Our DFT code, DD-RSH-CAM's screened stand-in single point with band energies (10 atoms, 50 k-points, bands at 2 k-points): 29 s on 16 vCPUs (AMD EPYC).", "Our DFT code, HSE06 single point with band energies (10 atoms, 50 k-points, bands at 2 k-points): 24 s on 16 vCPUs (AMD EPYC).", "Our DFT code, r²SCAN single point with band energies (10 atoms, 196 k-points, bands at 4 k-points): 8 s on 4 vCPUs (AMD EPYC).", "Our DFT code, r²SCAN DFPT Γ-point phonons, permittivity and Born charges with their ground state (10 atoms, 4×4×4 k-mesh, further k-points of its own for the field's response): 13 s on 16 vCPUs (AMD EPYC).", "pydefect, finite-size charge corrections, 23 runs: 2 to 3 s each on 4 vCPUs (AMD EPYC), summing to 48 s.", "Its runs, timed or not, include those on the perfect crystal, and the semilocal search for the defect's structures."]}}